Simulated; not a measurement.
{"formula": "Ag3SnF8", "space_group": "C222", "property": "magnetic ordering temperature, exchange couplings and magnons", "method": {"name": "r²SCAN linear response, with a classical Monte Carlo", "program": "The DFT code and UppASD 6.0.2"}, "notes": ["These values belong to the calculated collinear order, which may well not be the real one, and another order would have others.", "The spins are turned slightly, with all the electrons free to relax, and the energy is mapped on E = −Σ J e·e over pairs of unit vectors, so a positive J favours parallel spins.", "The Curie–Weiss temperature is much rougher than an ordering temperature, and can have the wrong sign where couplings compete.", "A coupling's neighbours are the number of such pairs that an atom of its first site has, on average.", "An element's sites are numbered as they come in the structure.", "The values leave out spin–orbit coupling.", "The remaining notes are on the crystal's structure and ground state.", "Without a U, r²SCAN can turn an insulating oxide or halide with moments into a metal.", "r²SCAN can give a metal moments that are too large, or that the real one lacks, and can choose the wrong order."], "caution": "Some of these results are doubtful; see the notes after them.", "values": {"curie_temperature_K": 36, "mean_field_temperature_K": 46, "curie_weiss_temperature_K": 46, "model_keeps_the_order": true, "magnon_bandwidth_meV": 33, "mean_spins_with_what_they_induce_μB": {"Ag1": 0.99}, "chief_couplings": [{"pair": "Ag1–Ag1", "distance_Å": 5.63, "neighbours": 2, "J_meV": 1.57}, {"pair": "Ag1–Ag1", "distance_Å": 6.17, "neighbours": 4, "J_meV": 1.19}, {"pair": "Ag1–Ag1", "distance_Å": 6.92, "neighbours": 2, "J_meV": 0.99}, {"pair": "Ag1–Ag1", "distance_Å": 8.92, "neighbours": 4, "J_meV": 0.12}, {"pair": "Ag1–Ag1", "distance_Å": 9.28, "neighbours": 8, "J_meV": 0.11}, {"pair": "Ag1–Ag1", "distance_Å": 10.07, "neighbours": 4, "J_meV": 0.22}, {"pair": "Ag1–Ag1", "distance_Å": 11.26, "neighbours": 2, "J_meV": 0.14}]}, "structure": {"cell": {"a": 5.629, "b": 10.987, "c": 6.924}, "sites": [["Ag", "2a", 0, 0, 0], ["Ag", "4k", 0.25, 0.25, 0.7625], ["Sn", "2d", 0, 0, 0.5], ["F", "4g", 0, 0.193, 0], ["F", "4h", 0, 0.1826, 0.5], ["F", "8l", 0.2402, 0.0126, 0.7056]], "relaxed_in": "r²SCAN", "starting_structure": "a calculated one from the Alexandria database"}, "ground_state": {"method": "r²SCAN", "program": "dft", "energy_above_hull_meV_per_atom": 69, "magnetic_order": "ferromagnetic", "kind_of_order_is_decided_in_this_method": false}, "notes_on_the_results": {"notes": ["An oxide or a halide without a gap is often a false metal, whose couplings can be far from the real crystal's.", "In this calculation it is a metal. The moments on Ag2 (0.17 μB) and F1 (0.12 μB) count as induced, and not as spins. Induced moments are by Hirshfeld's partitioning. Divalent silver is like divalent copper, for which KCuF₃ came out over four times too warm, and it has hardly been tested here.", "All of one atom's couplings add up to: Ag1 +12.0 meV. The model fades them out between 12 and 24 Å, and each sum is of the faded ones, though the chief couplings are given whole.", "In the model this order is stable against every small turn, so no spiral, canting or other order lies lower.", "Moments this small change their size as they turn, which the model leaves out, so the temperatures may be wrong by a factor of two or more.", "The magnons are from linear spin-wave theory without anisotropy, and the stiffness D of ħω = Dq² is 167 meV Å², the geometric mean of three principal values that run from 100 to 240. That is an exchange stiffness A of 0.31 pJ/m. But the long waves depend too much on distant couplings for that to be given as a value. The higher magnons would be broadened by the electrons' spin flips. The model holds these small moments at a fixed size, so its magnons may be far off.", "The response is on a k-mesh of 525 points, with a smearing of 0.1 eV. The DFT code warned that this smearing is too wide for a gap on that mesh, so the couplings may be far from those at 0 K.", "A metal's distant couplings converge slowly. In our test on 142 metals of up to 16 atoms, by the force theorem, a k-mesh 1.5 times as fine, with the couplings faded out by 36 Å, changed the mean-field temperature by a median 1%. It changed those stiffnesses and magnon speeds that we would give as values by a median 3%, and one in ten by over 14%, and it reversed the order's stability against small turns in 9 of the metals.", "The remaining notes are on the crystal's structure and ground state.", "The magnetic order is undecided, since the lowest states are too close to rank with confidence."]}, "run_times": {"this_property": ["r²SCAN single point (12 atoms, 72 k-points, spin-polarised, light settings): 17 s on 4 vCPUs (AMD EPYC).", "r²SCAN single point with exchange couplings (12 atoms, 525 k-points, spin-polarised): 14 min on 8 vCPUs (Intel Xeon).", "UppASD, classical Heisenberg Monte Carlo temperature scan with the model's ground state and spin waves (1 spin and 137 couplings per cell, supercells of some thousands of spins): 2.5 min on 2 vCPUs (AMD EPYC).", "Together these used 2.0 vCPU-hours."]}}